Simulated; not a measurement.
{"case": "Mg in place of Ga or In at the interface of In₀.₅Ga₀.₅P on GaAs(001)", "method": "The results below are calculated by density functional theory, and not measured. Each follows the name of its functional. The learned potential PET-MAD relaxed 103 starting structures. From its lowest and displacements of the best, r²SCAN in our DFT code (PAW, 500 eV, Gaussian smearing of 0.1 eV) relaxed 22 to 0.02 eV/Å on a shifted 3×3 k-mesh, and gave the listed sites' values on 7×7. The cell keeps the clean superlattice's size. HSE06, also in our DFT code, ran on the whole cell at r²SCAN's structures. Its value is its difference from r²SCAN on 2×2, added to r²SCAN's. Taking that on 2×2 with another shift instead moves the energies and shifts that are given by up to 0.03 eV. For 3 of HSE06's sites our DFT code warned that a state with a gap or unpaired electrons might lie lower, which wasn't pursued. Band edges are the bulk crystal's in the same functional, placed in the cell by the potential at its atoms. For the lower density, only each region's lowest site, and any undistorted rival of a distorted one, were relaxed again by r²SCAN in a wider cell, with spin where they had it and values on 4×4. The meshes leave a change of under about 0.03 eV between the densities unresolved. A site has spin only where a moment is given. Nothing has spin–orbit coupling.", "check_against_measurements": "Eight partition energies, of B, P and As between Si or Ge and SiGe and of Be and Zn at junctions on GaAs and InP, were compared with values worked out from measured concentrations, after scaling to the measured alloy where that differed. r²SCAN had the preferred side right in all eight and missed them by 0.05 eV (root mean square), and HSE06 by 0.07 eV, against 0.12 eV for guessing no preference. Arsenic was tested only against Ge, and the values on Si are means over two ordered alloys, of which that with 25% Ge gave P no preference. No measurement tested the segregation energies to the interface itself, the shifts, the offsets, any interstitial, any other dopant or host, or any other sort of junction.", "numerical_checks": "In 13 cases at such junctions, r²SCAN single points in VASP came within 0.02 eV of our DFT code's for one segregation energy each and any shift, and a finer k-mesh moved those by up to 0.02 eV. A longer search found no lower site for that energy. In eight more, with Li, Na, Cu, Br, Tl, Pb, Sc and Cd, r²SCAN in VASP came within 0.03 eV.", "limits": "This is one ordered interface at 0 K, with one dopant atom in each cell. It has no steps, dislocations, vacancies, clusters or second phases, which can dominate a real sample, and nothing tests whether so much of the dopant would dissolve.", "interface": "Calculated figures here are r²SCAN's, unless another method is named. The cell is a coherent (001) superlattice of 30 Å of GaAs and 27 Å of In₀.₅Ga₀.₅P, in the zinc-blende structure, at r²SCAN's lattice constant of GaAs (a = 5.667 Å). The In₀.₅Ga₀.₅P is compressed by 0.2% in the plane. The In₀.₅Ga₀.₅P is an ordered stand-in for the random alloy, in which every P has two In and two Ga neighbours. Its cations have the CuAu order, along an axis in the interface's plane. At both interfaces the GaAs ends in As, which bonds to In and Ga. The atoms and the period were relaxed in r²SCAN from the ideal lattice's sites. No intermixed or stepped interface was tried, and there are no dislocations.", "definitions": "The segregation energy is that of the cell with Mg on the lowest site found at the interface, less that with it on the lowest found in one side's interior, both in place of Ga or In. It is negative where the dopant prefers the interface, which reaches from about 5.2 Å under the boundary to 2.9 Å over it. The boundary is the height at which GaAs, below, meets In₀.₅Ga₀.₅P. The energies in sites count from that lowest site at the interface. Every cell is neutral and has one dopant, so in an interior too the dopants form a sheet. Its carriers can pass to the other side, 1 to 2 nm away, so that reference isn't a bulk crystal's at a set Fermi level. The shift is the rise that the dopant gives to the bands of In₀.₅Ga₀.₅P against those of GaAs, from the electrostatic potential at each side's deep atoms, followed along its slope to the boundary. Only one of the cell's two interfaces is doped. An offset is the edge of In₀.₅Ga₀.₅P less that of GaAs. Sites that replace different atoms are compared at the chemical potentials that the crystals GaAs, GaP and InP set. It wasn't tried in place of As or P or as an interstitial, where it may lie lower.", "dopant_density_in_1e14_per_cm2": 1.56, "segregation_energy_eV": {"from the interior of GaAs": {"r2SCAN": -0.17, "HSE06": -0.17}, "from the interior of In₀.₅Ga₀.₅P": {"r2SCAN": -0.13, "HSE06": -0.16}}, "band_offset_shift_eV": {"r2SCAN": null, "HSE06": null}, "lowest_site_at_the_interface": {"relaxed_in": "r2SCAN", "place": "the first atomic layer of In₀.₅Ga₀.₅P", "sort": "in place of Ga", "height_over_the_boundary_A": 0.9, "neighbours": "2 P at 2.47 Å and 2 As at 2.59 Å", "replaces_atom": 87}, "partition_energy_eV": {"inside In₀.₅Ga₀.₅P less inside GaAs": {"r2SCAN": -0.05, "HSE06": -0.01}}, "band_offsets_eV": {"r2SCAN": {"clean": {"valence": -0.23, "conduction": 0.2}}, "HSE06": {"clean": {"valence": -0.27, "conduction": 0.16}}}, "at_a_lower_density_in_r2SCAN": {"dopant_density_in_1e14_per_cm2": 0.78, "segregation_energy_eV": {"from the interior of GaAs": -0.14, "from the interior of In₀.₅Ga₀.₅P": -0.08}, "band_offset_shift_eV": null, "neighbours_at_the_interface": "2 P at 2.48 Å and 2 As at 2.57 Å"}, "sites": [{"relaxed_in": "r2SCAN", "place": "the interior of GaAs", "sort": "in place of Ga", "height_over_the_boundary_A": -16.3, "neighbours": "4 As at 2.53 Å", "replaces_atom": 37, "counts_as_the_interface": false, "energy_eV": {"r2SCAN": 0.17, "HSE06": 0.17}}, {"relaxed_in": "r2SCAN", "place": "the eighth atomic layer of GaAs", "sort": "in place of Ga", "height_over_the_boundary_A": -10.7, "neighbours": "4 As at 2.53 Å", "replaces_atom": 55, "counts_as_the_interface": false, "energy_eV": {"r2SCAN": 0.17}}, {"relaxed_in": "r2SCAN", "place": "the fourth atomic layer of GaAs", "sort": "in place of Ga", "height_over_the_boundary_A": -5.0, "neighbours": "4 As at 2.53 to 2.54 Å", "replaces_atom": 71, "counts_as_the_interface": true, "energy_eV": {"r2SCAN": 0.14}, "band_offset_shift_eV": {"r2SCAN": null}}, {"relaxed_in": "r2SCAN", "place": "the second atomic layer of GaAs", "sort": "in place of Ga", "height_over_the_boundary_A": -2.1, "neighbours": "4 As at 2.52 to 2.55 Å", "replaces_atom": 79, "counts_as_the_interface": true, "energy_eV": {"r2SCAN": 0.11, "HSE06": 0.12}, "band_offset_shift_eV": {"r2SCAN": null, "HSE06": null}}, {"relaxed_in": "r2SCAN", "place": "the first atomic layer of In₀.₅Ga₀.₅P", "sort": "in place of In", "height_over_the_boundary_A": 0.8, "neighbours": "2 P at 2.47 Å and 2 As at 2.56 Å", "replaces_atom": 85, "counts_as_the_interface": true, "energy_eV": {"r2SCAN": 0.14}, "band_offset_shift_eV": {"r2SCAN": null}}, {"relaxed_in": "r2SCAN", "place": "the first atomic layer of In₀.₅Ga₀.₅P", "sort": "in place of Ga", "height_over_the_boundary_A": 0.9, "neighbours": "2 P at 2.47 Å and 2 As at 2.59 Å", "replaces_atom": 87, "counts_as_the_interface": true, "energy_eV": {"r2SCAN": 0.0, "HSE06": 0.0}, "band_offset_shift_eV": {"r2SCAN": null, "HSE06": null}}, {"relaxed_in": "r2SCAN", "place": "the interior of In₀.₅Ga₀.₅P", "sort": "in place of In", "height_over_the_boundary_A": 12.1, "neighbours": "4 P at 2.48 to 2.49 Å", "replaces_atom": 117, "counts_as_the_interface": false, "energy_eV": {"r2SCAN": 0.27}}, {"relaxed_in": "r2SCAN", "place": "the interior of In₀.₅Ga₀.₅P", "sort": "in place of Ga", "height_over_the_boundary_A": 12.1, "neighbours": "4 P at 2.50 Å", "replaces_atom": 119, "counts_as_the_interface": false, "energy_eV": {"r2SCAN": 0.13, "HSE06": 0.16}}], "change_in_an_electrons_potential_energy": {"about": "In r²SCAN, with the dopant on that lowest site: the median over the other atoms in slices of 4 Å, against the deep atoms of GaAs.", "height_over_the_boundary_A": [-29, -26, -22, -18, -13, -10, -6, -2, 2, 6, 10, 14, 18, 22, 26], "eV": [0.03, 0.01, -0.01, -0.01, 0.0, 0.03, 0.08, 0.25, 0.4, 0.31, 0.25, 0.19, 0.13, 0.08, 0.05]}, "why_null": ["For r²SCAN's shift, HSE06's shift, the lower density's shift and a shift in sites: the doped cell has a partly filled band or bent bands, so that the shift depends on where it's read."], "structures": {"about": "Cartesian positions in Å, both relaxed in r²SCAN. The doped one has the lowest site at the interface, and began from PET-MAD's relaxed structure. Atoms count from 1.", "cell": [[8.0147, 0.0, 0.0], [0.0, 8.0147, 0.0], [0.0, 0.0, 56.9266]], "boundary_z": 29.83, "clean": ["As 4.111 2.027 0.758", "As 0.104 6.034 0.758", "As 3.902 5.989 0.758", "As -0.105 1.981 0.758", "Ga 0.000 0.000 2.186", "Ga 4.007 4.008 2.186", "Ga 4.007 0.001 2.144", "Ga -0.001 4.008 2.144", "As 2.012 0.024 3.584", "As 6.020 4.031 3.584", "As 6.001 -0.023 3.584", "As 1.994 3.984 3.584", "Ga 2.003 2.004 5.021", "Ga 6.010 6.011 5.021", "Ga 2.003 6.011 4.979", "Ga 6.011 2.004 4.979", "As 4.016 2.007 6.417", "As 0.009 6.014 6.417", "As 3.998 6.009 6.417", "As -0.009 2.001 6.417", "Ga 0.000 0.000 7.835", "Ga 4.007 4.008 7.836", "Ga 4.007 0.000 7.831", "Ga -0.001 4.008 7.831", "As 2.004 0.003 9.249", "As 6.011 4.010 9.250", "As 6.010 -0.002 9.250", "As 2.002 4.005 9.250", "Ga 2.003 2.004 10.668", "Ga 6.010 6.011 10.668", "Ga 2.003 6.011 10.664", "Ga 6.011 2.004 10.664", "As 4.008 2.004 12.082", "As 0.001 6.011 12.082", "As 4.006 6.011 12.082", "As -0.001 2.004 12.082", "Ga 0.000 0.000 13.499", "Ga 4.007 4.007 13.499", "Ga 4.007 0.000 13.499", "Ga 0.000 4.007 13.499", "As 2.003 0.000 14.915", "As 6.010 4.007 14.915", "As 6.011 0.000 14.915", "As 2.004 4.007 14.915", "Ga 2.004 2.003 16.332", "Ga 6.011 6.011 16.332", "Ga 2.003 6.011 16.332", "Ga 6.011 2.004 16.332", "As 4.007 2.002 17.748", "As 0.000 6.009 17.748", "As 4.007 6.012 17.748", "As 0.000 2.004 17.748", "Ga 0.000 -0.001 19.162", "Ga 4.007 4.007 19.162", "Ga 4.007 0.000 19.167", "Ga 0.000 4.007 19.167", "As 2.001 -0.002 20.581", "As 6.008 4.006 20.581", "As 6.013 0.000 20.581", "As 2.006 4.008 20.581", "Ga 2.003 2.003 21.995", "Ga 6.011 6.011 21.995", "Ga 2.003 6.010 21.999", "Ga 6.010 2.003 22.000", "As 4.004 1.994 23.413", "As -0.003 6.001 23.413", "As 4.009 6.020 23.413", "As 0.002 2.012 23.414", "Ga -0.001 -0.001 24.809", "Ga 4.007 4.007 24.809", "Ga 4.006 0.000 24.851", "Ga -0.001 4.007 24.851", "As 1.979 -0.009 26.246", "As 5.987 3.998 26.246", "As 6.033 0.009 26.246", "As 2.026 4.016 26.246", "Ga 2.003 2.004 27.644", "Ga 6.010 6.011 27.644", "Ga 2.002 6.011 27.686", "Ga 6.010 2.003 27.686", "As 3.983 1.899 29.072", "As -0.024 5.906 29.072", "As 4.029 6.116 29.072", "As 0.022 2.108 29.071", "In -0.001 0.000 30.570", "In 4.006 4.007 30.571", "Ga 4.006 0.000 30.624", "Ga -0.001 4.007 30.624", "P 2.076 -0.110 32.015", "P 6.084 3.898 32.015", "P 5.936 0.110 32.015", "P 1.929 4.117 32.015", "In 2.003 2.004 33.413", "In 6.010 6.012 33.413", "Ga 2.002 6.011 33.458", "Ga 6.010 2.004 33.458", "P 4.082 1.916 34.856", "P 0.075 5.923 34.856", "P 3.931 6.100 34.856", "P -0.077 2.092 34.856", "In -0.001 0.000 36.274", "In 4.006 4.008 36.274", "Ga 4.006 0.000 36.279", "Ga -0.001 4.008 36.279", "P 2.088 -0.088 37.697", "P 6.095 3.919 37.697", "P 5.925 0.089 37.697", "P 1.918 4.096 37.697", "In 2.003 2.004 39.115", "In 6.010 6.011 39.115", "Ga 2.003 6.011 39.119", "Ga 6.010 2.004 39.119", "P 4.091 1.918 40.537", "P 0.084 5.926 40.537", "P 3.922 6.097 40.537", "P -0.086 2.090 40.537", "In -0.001 0.001 41.958", "In 4.007 4.008 41.958", "Ga 4.007 0.000 41.958", "Ga 0.000 4.008 41.958", "P 2.089 -0.085 43.378", "P 6.097 3.922 43.378", "P 5.924 0.086 43.378", "P 1.917 4.094 43.378", "In 2.003 2.004 44.798", "In 6.010 6.011 44.799", "Ga 2.003 6.012 44.799", "Ga 6.010 2.004 44.798", "P 4.093 1.919 46.219", "P 0.085 5.927 46.219", "P 3.921 6.096 46.219", "P -0.087 2.089 46.219", "In 0.000 0.001 47.642", "In 4.007 4.008 47.642", "Ga 4.007 0.000 47.637", "Ga 0.000 4.008 47.637", "P 2.092 -0.084 49.060", "P 6.099 3.923 49.060", "P 5.922 0.085 49.060", "P 1.915 4.093 49.060", "In 2.003 2.004 50.482", "In 6.010 6.011 50.482", "Ga 2.003 6.012 50.477", "Ga 6.010 2.004 50.477", "P 4.095 1.928 51.900", "P 0.088 5.936 51.900", "P 3.918 6.087 51.900", "P -0.089 2.080 51.900", "In -0.001 0.000 53.343", "In 4.007 4.008 53.343", "Ga 4.007 0.000 53.299", "Ga 0.000 4.008 53.299", "P 2.113 -0.073 54.741", "P 6.120 3.934 54.742", "P 5.901 0.074 54.741", "P 1.894 4.081 54.742", "In 2.003 2.004 56.186", "In 6.010 6.012 56.186", "Ga 2.003 6.011 56.133", "Ga 6.010 2.004 56.133"], "doped": ["As 4.119 2.025 0.761", "As 0.112 6.033 0.761", "As 3.909 5.986 0.761", "As -0.098 1.979 0.761", "Ga 0.008 -0.001 2.185", "Ga 4.015 4.006 2.185", "Ga 4.015 -0.002 2.142", "Ga 0.007 4.006 2.142", "As 2.021 0.022 3.581", "As 6.028 4.029 3.581", "As 6.009 -0.026 3.581", "As 2.002 3.982 3.581", "Ga 2.012 2.002 5.015", "Ga 6.019 6.009 5.015", "Ga 2.012 6.009 4.972", "Ga 6.019 2.002 4.972", "As 4.025 2.004 6.410", "As 0.017 6.011 6.410", "As 4.006 6.006 6.410", "As -0.002 1.999 6.410", "Ga 0.008 -0.002 7.825", "Ga 4.016 4.005 7.825", "Ga 4.016 -0.002 7.820", "Ga 0.008 4.005 7.820", "As 2.013 0.001 9.238", "As 6.020 4.008 9.238", "As 6.018 -0.005 9.238", "As 2.011 4.002 9.238", "Ga 2.013 2.001 10.654", "Ga 6.020 6.009 10.654", "Ga 2.013 6.009 10.649", "Ga 6.020 2.001 10.649", "As 4.017 2.002 12.067", "As 0.010 6.010 12.066", "As 4.015 6.009 12.067", "As 0.008 2.001 12.066", "Ga 0.009 -0.002 13.481", "Ga 4.017 4.005 13.481", "Ga 4.017 -0.002 13.482", "Ga 0.009 4.005 13.479", "As 2.012 -0.002 14.897", "As 6.021 4.006 14.895", "As 6.021 -0.002 14.897", "As 2.012 4.005 14.895", "Ga 2.012 2.003 16.310", "Ga 6.022 6.008 16.310", "Ga 2.012 6.008 16.310", "Ga 6.022 2.003 16.310", "As 4.017 2.004 17.722", "As 0.010 6.008 17.727", "As 4.017 6.008 17.722", "As 0.010 2.005 17.727", "Ga 0.010 -0.001 19.139", "Ga 4.017 4.006 19.139", "Ga 4.017 -0.001 19.133", "Ga 0.010 4.006 19.148", "As 2.016 -0.002 20.546", "As 6.016 4.006 20.557", "As 6.018 0.000 20.547", "As 2.019 4.007 20.556", "Ga 2.019 1.997 21.967", "Ga 6.016 6.016 21.967", "Ga 2.020 6.015 21.971", "Ga 6.014 1.998 21.971", "As 4.014 1.990 23.389", "As 0.009 6.015 23.364", "As 4.020 6.024 23.389", "As 0.011 1.998 23.364", "Ga 0.010 -0.001 24.790", "Ga 4.017 4.007 24.789", "Ga 4.017 -0.001 24.845", "Ga 0.010 4.007 24.773", "As 1.984 -0.007 26.226", "As 6.029 3.996 26.175", "As 6.050 0.006 26.226", "As 2.006 4.017 26.175", "Ga 2.012 2.034 27.620", "Ga 6.021 5.980 27.620", "Ga 1.997 5.984 27.658", "Ga 6.036 2.029 27.657", "As 4.006 1.932 28.972", "As -0.020 5.919 29.069", "As 4.027 6.082 28.972", "As 0.038 2.094 29.069", "In 0.008 -0.001 30.641", "In 4.014 4.008 30.561", "Mg 4.015 0.000 30.693", "Ga 0.007 4.007 30.633", "P 2.014 -0.144 32.126", "P 6.090 3.910 32.030", "P 6.016 0.144 32.127", "P 1.939 4.105 32.030", "In 1.993 1.987 33.453", "In 6.034 6.028 33.453", "Ga 1.966 5.994 33.521", "Ga 6.062 2.021 33.520", "P 4.095 1.923 34.884", "P 0.065 5.885 34.941", "P 3.932 6.091 34.884", "P -0.053 2.130 34.941", "In 0.006 0.000 36.298", "In 4.013 4.007 36.306", "Ga 4.013 0.000 36.297", "Ga 0.006 4.008 36.376", "P 2.096 -0.089 37.728", "P 6.086 3.916 37.759", "P 5.930 0.089 37.728", "P 1.940 4.099 37.759", "In 2.013 1.996 39.150", "In 6.013 6.019 39.150", "Ga 2.016 6.019 39.158", "Ga 6.011 1.996 39.158", "P 4.096 1.911 40.581", "P 0.090 5.928 40.571", "P 3.930 6.104 40.581", "P -0.079 2.087 40.572", "In 0.006 0.000 41.989", "In 4.013 4.008 41.985", "Ga 4.013 0.000 41.999", "Ga 0.005 4.008 41.983", "P 2.093 -0.086 43.414", "P 6.103 3.921 43.407", "P 5.933 0.087 43.414", "P 1.923 4.094 43.407", "In 2.009 2.006 44.824", "In 6.017 6.010 44.824", "Ga 2.008 6.010 44.825", "Ga 6.018 2.006 44.825", "P 4.099 1.920 46.244", "P 0.091 5.925 46.246", "P 3.927 6.095 46.244", "P -0.080 2.090 46.246", "In 0.006 0.000 47.661", "In 4.013 4.008 47.662", "Ga 4.013 0.000 47.656", "Ga 0.006 4.008 47.660", "P 2.098 -0.085 49.079", "P 6.105 3.922 49.081", "P 5.929 0.085 49.079", "P 1.922 4.093 49.080", "In 2.010 2.004 50.496", "In 6.017 6.012 50.496", "Ga 2.010 6.011 50.492", "Ga 6.017 2.003 50.492", "P 4.102 1.928 51.914", "P 0.094 5.936 51.914", "P 3.926 6.087 51.914", "P -0.082 2.079 51.914", "In 0.007 0.000 53.352", "In 4.014 4.007 53.352", "Ga 4.014 0.000 53.307", "Ga 0.007 4.007 53.307", "P 2.120 -0.074 54.750", "P 6.127 3.933 54.750", "P 5.908 0.073 54.750", "P 1.900 4.080 54.750", "In 2.011 2.003 56.189", "In 6.018 6.010 56.189", "Ga 2.011 6.010 56.135", "Ga 6.018 2.003 56.135"]}, "run_times": ["r²SCAN relaxation in our DFT code, 23 runs (160 atoms): 186 to 633 s each on 16 vCPUs (AMD EPYC).", "search of the dopant's sites with the learned potential PET-MAD (160 atoms): 199 s on 16 vCPUs (AMD EPYC).", "r²SCAN single point in our DFT code, 12 runs (2 to 160 atoms): 6 to 104 s each on 16 vCPUs (AMD EPYC).", "r²SCAN single point in our DFT code, 17 runs (160 atoms): 177 to 503 s each on 32 vCPUs (AMD EPYC).", "HSE06 single point in our DFT code, 10 runs (160 atoms): 162 to 256 s each on 32 vCPUs (AMD EPYC).", "r²SCAN relaxation in our DFT code, 4 runs (320 atoms): 185 to 519 s each on 32 vCPUs (AMD EPYC).", "r²SCAN single point in our DFT code, 4 runs (320 atoms): 484 to 1,300 s each on 60 vCPUs (AMD EPYC, Intel Xeon).", "r²SCAN band edges of a bulk crystal in our DFT code, 4 runs (2 to 8 atoms): 2 to 15 s each on 16 vCPUs (AMD EPYC).", "HSE06 band edges of a bulk crystal in our DFT code, 2 runs (2 to 8 atoms): 8 to 30 s each on 16 vCPUs (AMD EPYC)."]}